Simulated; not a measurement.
{"formula": "YBO3", "space_group": "Cmcm", "property": "pair of antisites", "of": {"defect": "B and Y on each other's sites", "ends_as": "another defect, in which an exchanged atom lies far from the site that it was given", "charge": 0}, "method": {"name": "r²SCAN supercell, relaxed in a fixed cell", "program": "dft", "known_error": "It wasn't checked against measurement; in our tests larger cells changed it by up to 0.52 eV, and may change it by more where the two atoms aren't neighbours or leave their sites."}, "notes": ["Two nearby atoms of unlike elements, from among B and Y, were exchanged in a supercell of 90 atoms that repeats every 11.0 Å, and all atoms were relaxed in the fixed cell.", "Only the neutral defect was calculated, though in a crystal with a gap a charged one may cost less.", "An element's sites are numbered in the order in which the structure lists them.", "The remaining notes are on the crystal's structure and ground state.", "The gap in r²SCAN is typically 20 to 30% too narrow, by our tests."], "caution": "Some of these results are doubtful; see the notes after them.", "values": {"energy_to_exchange_two_nearby_atoms_eV": 6.6}, "structure": {"cell": {"a": 11.34, "b": 6.538, "c": 8.821}, "sites": [["Y", "4a", 0, 0, 0], ["Y", "8e", 0.3296, 0, 0], ["B", "4c", 0, 0.4241, 0.25], ["B", "8g", 0.1204, 0.7862, 0.25], ["O", "4c", 0, 0.8818, 0.25], ["O", "8f", 0, 0.3156, 0.1066], ["O", "8g", 0.1085, 0.5568, 0.25], ["O", "16h", 0.1751, 0.1587, 0.6084]], "relaxed_in": "r²SCAN", "starting_structure": "a calculated one from the Materials Project"}, "ground_state": {"method": "r²SCAN", "program": "dft", "energy_above_hull_meV_per_atom": 0, "magnetic_order": "none"}, "notes_on_the_results": {"notes": ["The cheapest pair is B1–Y1 (3.54 Å), whose exchange takes 6.60 eV.", "The exchanged Y ends 1.1 Å and the exchanged B ends 1.5 Å from the site that it was given, so the energy is that of what the swap turns into, and not of a plain pair of antisites. The distances that shorten by 0.4 Å or more, to under 3.6 Å, are 2 B–O from 2.30 to 1.35 Å, 1 O–Y from 3.55 to 2.36 Å, 1 B–O from 2.44 to 1.41 Å, 1 B–Y from 3.53 to 3.11 Å, 1 B–Y from 3.80 to 3.18 Å, 2 B–Y from 4.39 to 3.35 Å and 28 more, which may include new bonds. In all, 2 B, 1 Y and 2 O move by 0.7 to 1.5 Å.", "The crystal's gap in r²SCAN is 5.88 eV, and the swap leaves 2.0 empty states in it, about 4.8 eV above the valence band, and 2.0 empty states in it, about 5.4 eV above the valence band. Further empty levels lie down to about 0.2 eV under the conduction band, and its filled levels lie up to about 0.1 eV above the valence band.", "A learned potential (PET-OMat) gave DFT its first guesses. It also pushed the atoms around this pair to look for other minima, and the lowest that it reached in that way led DFT to the form that counts. Also relaxed: B2–Y2 (2.95 Å) from a pushed guess, 0.16 eV higher; B1–Y2 (2.97 Å), 0.17 eV higher; B1–Y1 (3.54 Å) from its first guess, 0.35 eV higher; B2–Y1 (2.95 Å) from its first guess, 0.62 eV higher; B2–Y1 (2.95 Å) from a pushed guess, 0.77 eV higher; B2–Y2 (2.95 Å) from its first guess, 0.85 eV higher."]}, "run_times": {"this_property": ["The learned potential PET-OMat, relaxations of a supercell with an antisite pair (90 atoms, 4 defect positions): 2.2 min on 16 vCPUs (Intel Xeon).", "r²SCAN relaxation in a fixed cell, 8 runs (90 atoms, 6 k-points): from 22 s (6 steps) to 31 s (8 steps) on 16 vCPUs (AMD EPYC), summing to 3.5 min.", "r²SCAN single point, 15 runs (90 atoms): from 23 s (6 k-points, spin-polarised) to 33 s (16 k-points) on 16 vCPUs (AMD EPYC), summing to 6.6 min.", "r²SCAN single point, 2 runs (30 atoms): 16 s (48 k-points) and 16 s (18 k-points) on 4 vCPUs (AMD EPYC).", "Together these used 3.3 vCPU-hours.", "Its runs, timed or not, include those on the perfect crystal."]}}